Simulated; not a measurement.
{"formula": "In3Ga3Sn", "space_group": "R-3", "property": "orbital make-up of the electronic states", "method": {"name": "r²SCAN, with Löwdin's projections of the states", "program": "our DFT code", "known_error": "In our tests on 61 crystals, our DFT code and VASP agreed within 0.05 eV on a centre and 1 point on a share nine times in ten, but another choice of orbitals often changes a share by 10 to 60% of itself, and typically moves a centre by 0.1 eV, or by 0.3 for an early metal's d and 0.7 for a metal's p."}, "notes": ["Our DFT code projects the states on free atoms' orbitals, made orthogonal by Löwdin's method, and our own script averages over energy, so counts and shares are approximate.", "A shell's centre is the mean energy of the middle 80% of its filled states, over all its element's atoms, and its marks are the means around their 10% and 90% points. Its count includes its share of the bonds, so a formally empty shell has one too.", "Energies are from the Fermi level, and states are counted down to −17 eV. A shell may have gaps between its marks, so its centre is a mean and needn't be a level. Weight in a distant band can pull a mark far out, and the centre too.", "Densities of states are of both spins, and are converged to about 5%, except beside narrow peaks and in dips. Those at the Fermi level are averaged over about 0.1 eV, so beside a steep edge they take in its tail.", "The rest of the states lies in shells that aren't named, such as most elements' outer s, or in no orbital, as between the atoms.", "These states are calculated without spin–orbit coupling, which would split In 5p and Sn 5p.", "The remaining notes are on the crystal's structure and ground state.", "r²SCAN puts grey tin, the reference for Sn, about 0.1 eV per atom too far below white tin, the metal (against the real difference in Mehl et al., arXiv:2010.07168). So a metal's formation energy can be about 0.1 eV too high for each Sn atom, as our fit to measured intermetallics also finds, with a wide scatter. That changes its energy above the hull only where elemental Sn is a competing phase."], "caution": "The crystal's structure or ground state is in some doubt; see the notes after the results.", "values": {"filled_shells": {"In 5s": {"electrons_per_atom": 1.2, "centre_eV": -4.87, "lower_mark_eV": -8.8, "upper_mark_eV": -1.2}, "In 5p": {"electrons_per_atom": 1.7, "centre_eV": -3.73, "lower_mark_eV": -8.5, "upper_mark_eV": -0.6}, "Ga 4s": {"electrons_per_atom": 1.3, "centre_eV": -5.45, "lower_mark_eV": -9.4, "upper_mark_eV": -1.3}, "Ga 4p": {"electrons_per_atom": 1.8, "centre_eV": -3.76, "lower_mark_eV": -8.5, "upper_mark_eV": -0.6}, "Sn 5s": {"electrons_per_atom": 1.4, "centre_eV": -6.68, "lower_mark_eV": -9.8, "upper_mark_eV": -2.0}, "Sn 5p": {"electrons_per_atom": 2.3, "centre_eV": -3.04, "lower_mark_eV": -7.4, "upper_mark_eV": -0.6}}, "states_at_the_fermi_level_per_eV_per_atom": 0.36, "mean_states_per_eV_per_atom_in_ranges_from_the_fermi_level": {"−1.5 to 0 eV": 0.44, "−0.3 to 0 eV": 0.41, "0 to 0.3 eV": 0.36, "0 to 1.5 eV": 0.46}, "shares_at_the_fermi_level_percent": {"In 5p": 30, "Ga 4p": 29, "In 5s": 12, "Sn 5p": 12, "Ga 4s": 11, "Sn 5s": 3, "the rest": 2}, "states_at_the_fermi_level_per_eV_per_atom_of_its_element": {"In 5s": 0.099, "In 5p": 0.26, "Ga 4s": 0.094, "Ga 4p": 0.25, "Sn 5s": 0.083, "Sn 5p": 0.3}}, "structure": {"cell": {"a": 8.206, "c": 17.119}, "sites": [["In", "18f", 0.1119, 0.2544, 0.4214], ["Ga", "18f", 0.1269, 0.28, 0.9465], ["Sn", "6c", 0, 0, 0.1794]], "relaxed_in": "r²SCAN", "starting_structure": "a calculated one from the Alexandria database"}, "ground_state": {"method": "r²SCAN", "program": "our DFT code", "energy_above_hull_meV_per_atom": 108, "magnetic_order": "none"}, "notes_on_the_results": {"notes": ["Within 1.5 eV of the Fermi level the density of states, per eV and atom and averaged over about 0.1 eV, is highest (0.54) at +1.30 eV. Within 1.5 eV of the Fermi level it is lowest (0.34) at +0.10 eV.", "The remaining notes are on the crystal's structure and ground state.", "The crystal's relaxation moved far from the starting structure.", "Started from a learned potential's guess instead, DFT relaxes the crystal into another form, with space group R-3 and 25.58 Å³ per atom, which is 6 meV per atom lower, and which the energy above the hull doesn't count."]}, "run_times": {"this_property": ["Our DFT code, r²SCAN single point with density of states (14 atoms, 6×6×6 k-mesh, 10×10×10 k-mesh for the density of states): 36 s on 16 vCPUs (AMD EPYC)."]}}